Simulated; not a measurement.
{"formula": "C18H15ClN2O2", "space_group": "P-1", "property": "relaxed structure and formation energy", "method": {"name": "r²SCAN+rVV10", "program": "dft", "known_error": "On molecular and organic crystals with hydrogen in our tests, none with a Hubbard U, it put 14 formation energies 0.1 eV per atom below their measured enthalpies, and made volumes 5% too small, on average. Its competing phases and elements may have used any of our builds. Put on one zero, their energies agreed within 0.13 meV per atom in nine of ten, but about one magnetic run in fifty ended in another state."}, "notes": ["The hull is built from a list of measured and predicted phases of these elements, in the same method. Most of those were relaxed by a learned potential and then loosely by DFT, which in a few left the potential's cell as it was.", "The formation energy leaves out zero-point energy, which matters with so much hydrogen, and in our tests those of compounds rich in N–H bonds lay 0.06 to 0.19 eV per atom below their measured enthalpies.", "The cohesive energy is relative to free atoms, and not to free molecules.", "An organic compound can lie far above the hull and still keep, since its bonds change only over high barriers.", "The groups are judged by their atoms' distances, and leave out bonds to metals.", "A label such as C1 counts that element's sites, in the structure's order.", "The formation energy is relative to graphite, H₂ molecules, O₂ molecules, N₂ molecules and Cl₂ molecules.", "Our list of phases has no other structure of this formula, so none was compared.", "In a crystal of molecules, the gap in r²SCAN+rVV10 was typically 35 to 45% narrower than by G₀W₀ in our tests."], "values": {"formation_energy_eV_per_atom": -0.139, "energy_above_hull_meV_per_atom": 215, "cohesive_energy_eV_per_atom": 5.15, "band_gap_eV": 3.29, "gap_is_direct": false, "least_direct_gap_eV": 3.31, "density_g_per_cm3": 1.5, "volume_Å3_per_atom": 9.5, "magnetic_order": "none", "covalent_groups_of_non_metals_per_formula_unit": {"C18H15ClN2O2": 1}, "dimensions_of_bonding": 0, "is_polar": false, "nearest_neighbours_Å": {"H–N": 1.02, "C–H": 1.08, "C–O": 1.22, "C–N": 1.34, "C–C": 1.38, "C–Cl": 1.73}, "neighbours": {"C1 and C14": "1 O at 1.22 to 1.24 Å, 1 N at 1.34 to 1.36 Å and 1 C at 1.48 to 1.54 Å", "C2 and C12": "3 C at 1.39 to 1.52 Å", "C3, C4, C6, C9, C10, C11, C15 and C17": "1 H at 1.08 to 1.09 Å and 2 C at 1.38 to 1.40 Å (C–C–C 119 to 121°)", "C5": "1 N at 1.40 Å and 2 C at 1.40 Å", "C7": "2 H at 1.09 Å (109° apart), 1 N at 1.47 Å and 1 C at 1.52 Å (N–C–C 103°)", "C8": "2 C at 1.38 and 1.39 Å (121° apart) and 1 Cl at 1.73 Å", "C13": "1 N at 1.48 Å and 3 C (1 at 1.52 and 2 at 1.54 Å)", "C16 and C18": "2 H at 1.09 Å (109° apart) and 2 C at 1.52 to 1.54 Å (C–C–C 102 to 104°)", "H1, H2, H3, H4, H5, H6, H7, H8, H10, H11, H12, H13, H14 and H15": "1 C at 1.08 to 1.09 Å", "H9": "1 N at 1.02 Å, facing 1 O at 2.13 Å (N–H···O 132°)", "O1 and O2": "1 C at 1.22 to 1.24 Å", "N1": "3 C (1 at 1.34, 1 at 1.47 and 1 at 1.48 Å)", "N2": "1 H at 1.02 Å and 2 C at 1.36 and 1.40 Å (C–N–C 129°)", "Cl": "1 C at 1.73 Å"}, "lowest_mixture_of_other_formulas": [{"formula": "C", "share_of_atoms": 0.447}, {"formula": "NH3·H2O", "space_group": "Pbca", "share_of_atoms": 0.184, "formation_energy_eV_per_atom": -0.675}, {"formula": "NH4Cl", "space_group": "P-43m", "share_of_atoms": 0.158, "formation_energy_eV_per_atom": -0.706, "structure_is_from": "the Materials Project"}, {"formula": "CH4", "space_group": "I-43m", "share_of_atoms": 0.132, "formation_energy_eV_per_atom": -0.258, "structure_is_from": "the Materials Project"}, {"formula": "H2O", "space_group": "R-3", "share_of_atoms": 0.079, "formation_energy_eV_per_atom": -1.067, "structure_is_from": "the Materials Project"}], "energy_above_that_mixture_meV_per_atom": 215}, "structure": {"cell": {"a": 8.586, "b": 9.1, "c": 9.711, "alpha": 86.42, "beta": 72.4, "gamma": 88.18}, "sites": [["C", "2i", -0.0089, 0.2491, 0.0377], ["C", "2i", 0.0215, 0.653, 0.8426], ["C", "2i", 0.054, 0.5603, 0.2581], ["C", "2i", 0.0821, 0.4556, 0.6223], ["C", "2i", 0.089, 0.4602, 0.1489], ["C", "2i", 0.1589, 0.669, 0.721], ["C", "2i", 0.1664, 0.125, 0.8276], ["C", "2i", 0.1855, 0.5739, 0.6104], ["C", "2i", 0.1845, 0.986, 0.3468], ["C", "2i", 0.1964, 0.0399, 0.2074], ["C", "2i", 0.259, 0.0596, 0.431], ["C", "2i", 0.2809, 0.1695, 0.151], ["C", "2i", 0.2944, 0.2226, 0.9962], ["C", "2i", 0.3423, 0.3852, 0.9617], ["C", "2i", 0.3466, 0.1867, 0.3741], ["C", "2i", 0.3499, 0.1359, 0.7564], ["C", "2i", 0.3573, 0.2423, 0.2344], ["C", "2i", 0.4147, 0.1267, 0.8863], ["H", "2i", 0.107, 0.3796, 0.5364], ["H", "2i", 0.0925, 0.1754, 0.7634], ["H", "2i", 0.1384, 0.6492, 0.2484], ["H", "2i", 0.1177, 0.8858, 0.3906], ["H", "2i", 0.1299, 0.0106, 0.8576], ["H", "2i", 0.1425, 0.9796, 0.1406], ["H", "2i", 0.2439, 0.7562, 0.7156], ["H", "2i", 0.249, 0.0167, 0.5399], ["H", "2i", 0.2654, 0.592, 0.0126], ["H", "2i", 0.3797, 0.2417, 0.6959], ["H", "2i", 0.3998, 0.0481, 0.6836], ["H", "2i", 0.4062, 0.2446, 0.4382], ["H", "2i", 0.4075, 0.0134, 0.9316], ["H", "2i", 0.4235, 0.3435, 0.193], ["H", "2i", 0.4609, 0.8347, 0.1371], ["O", "2i", 0.1336, 0.7896, 0.9894], ["O", "2i", 0.4701, 0.4243, 0.8725], ["N", "2i", 0.141, 0.2057, 0.959], ["N", "2i", 0.2305, 0.485, 0.0332], ["Cl", "2i", 0.3441, 0.6027, 0.4518]], "relaxed_in": "r²SCAN+rVV10", "before_relaxation": {"source": "a measured one from the Crystallography Open Database", "space_group": "P-1", "cell": {"a": 8.975, "b": 9.218, "c": 9.912, "alpha": 86.9, "beta": 71.35, "gamma": 88.27}, "sites": [["C", "2i", 0.0019, 0.2492, 0.0323], ["C", "2i", 0.0146, 0.6543, 0.8478], ["C", "2i", 0.0532, 0.5525, 0.2585], ["C", "2i", 0.0802, 0.465, 0.6255], ["C", "2i", 0.0892, 0.457, 0.1477], ["C", "2i", 0.1492, 0.6717, 0.7289], ["C", "2i", 0.1741, 0.1255, 0.8256], ["C", "2i", 0.1788, 0.5798, 0.6184], ["C", "2i", 0.1896, 0.9955, 0.3368], ["C", "2i", 0.1984, 0.0474, 0.2013], ["C", "2i", 0.2635, 0.0668, 0.4158], ["C", "2i", 0.2806, 0.1737, 0.1428], ["C", "2i", 0.2937, 0.226, 0.9907], ["C", "2i", 0.3359, 0.3875, 0.9591], ["C", "2i", 0.3477, 0.1899, 0.3579], ["C", "2i", 0.3506, 0.1354, 0.7543], ["C", "2i", 0.3564, 0.2444, 0.2219], ["C", "2i", 0.4121, 0.1323, 0.8808], ["H", "2i", 0.101, 0.403, 0.551], ["H", "2i", 0.114, 0.172, 0.767], ["H", "2i", 0.126, 0.635, 0.253], ["H", "2i", 0.136, 0.91, 0.375], ["H", "2i", 0.144, 0.027, 0.85], ["H", "2i", 0.149, 0.996, 0.147], ["H", "2i", 0.219, 0.746, 0.725], ["H", "2i", 0.255, 0.019, 0.518], ["H", "2i", 0.255, 0.572, 0.013], ["H", "2i", 0.377, 0.23, 0.699], ["H", "2i", 0.392, 0.055, 0.689], ["H", "2i", 0.401, 0.241, 0.405], ["H", "2i", 0.404, 0.033, 0.92], ["H", "2i", 0.416, 0.326, 0.184], ["H", "2i", 0.484, 0.831, 0.139], ["O", "2i", 0.1159, 0.7888, 0.9954], ["O", "2i", 0.4578, 0.4279, 0.8705], ["N", "2i", 0.1468, 0.2064, 0.9555], ["N", "2i", 0.2271, 0.4839, 0.0327], ["Cl", "2i", 0.3391, 0.608, 0.4655]]}}, "measured": ["Measured at an unlisted temperature: a = 8.975 Å, b = 9.218 Å, c = 9.912 Å, α = 86.90°, β = 71.35° and γ = 88.27° (Tamazyan et al., Acta Crystallographica E, 2008; COD 2217830). The relaxed volume is 7.0% smaller. In the measured cell, the relaxed fractional coordinates put every atom but H within 0.16 Å of its measured place, and every H within 0.35 Å. A measured place of H is often rough, above all where it was found with X-rays, which hardly see H and put it too near the atom that it is bonded to."], "notes_on_the_results": {"notes": ["DFT reaches this structure both by itself and after a learned potential has taken the relaxation's first steps. No distortion of lower symmetry was looked for, except any that an order of spins or orbitals brings, so the crystal may be unstable against one.", "Its volume ends 7% smaller than in the measured structure from which it began. The calculation leaves out thermal and zero-point expansion.", "The strongest bonds, judged by their lengths, form separate C₁₈H₁₅O₂N₂Cl groups, and the shortest contact between those is H–O at 2.13 Å. Between atoms other than H it is O–N at 2.91 Å.", "No moments survive from a start with parallel spins.", "The band gap is indirect, from the zone-boundary point k = (0, 0.5, 0.5) to the zone-boundary point k = (0, 0, 0.5). The least direct gap lies at the zone-boundary point k = (0, 0, 0.5). Here k is in the reciprocal axes of the conventional cell."]}, "run_times": {"relaxation_and_ground_state": ["The learned potential PET-MAD, first guess at the structure, which DFT may not use (76 atoms): 30 s on 4 vCPUs (Intel Xeon).", "r²SCAN+rVV10 single point, 2 runs (76 atoms, 18 k-points, spin-polarised): 18 to 20 s each on 16 vCPUs (AMD EPYC).", "r²SCAN+rVV10 relaxation, 3 runs (76 atoms): from 30 s (12 k-points, 11 steps) to 44 s (18 k-points, 13 steps) on 16 vCPUs (AMD EPYC), summing to 1.9 min.", "r²SCAN+rVV10 single point with band energies, 2 runs (76 atoms, 3×3×3 k-mesh): 20 s (bands at 29 k-points) and 38 s (bands at 69 k-points) on 16 vCPUs (AMD EPYC).", "Together these used 58 vCPU-minutes."]}}